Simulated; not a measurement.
{"material": "amorphous Ge₄₉Si₈Te₂₉Se₁₄", "family": "selector and phase-change alloys", "design": {"base": "Ge", "second": "Si", "second_percent": 8, "third": "Te", "third_percent": 29, "fourth": "Se", "fourth_percent": 14}, "nominal_atomic_percent": {"Ge": 49.0, "Se": 14.0, "Si": 8.0, "Te": 29.0}, "method": "One cell of this glass, which learned potentials quenched from the melt and DFT then relaxed. One cell's values scatter about the glass's. The melts were cooled under a load, which was chosen to bring six trial glasses near their measured densities. So fast a quench leaves more disorder than a real glass has, and the composition may really crystallise or unmix. VASP then calculated the cells in r²SCAN+rVV10 at one k-point, without spin. A cell counts as relaxed if no force is over 0.15 eV/Å. A learned potential proposes how the ions follow a strain or a field, and directions in which it slides are pinned. That can leave one cell's modulus a fifth too high. The moduli are Voigt's averages, an upper bound. Neighbours are counted within 0.4 Å of the sum of their covalent radii but not across four-membered rings, and their means are over the atoms. The mean bond length averages each kind of bond's median. The formation energy is from the elements' crystals and molecules, whose runs had their own cutoff and k-meshes, with no correction. The electrons' responses are plain r²SCAN's. The spectrum is of independent electrons on a finer mesh, with the empty bands raised by HSE06's shift. Tauc's line is fitted where α is 100,000 to 400,000 per cm. The index is at 1550 nm, from that spectrum alone. The index leaves out the defects' absorption, below the Tauc gap or under 0.25 eV in r²SCAN. A nearly gapless cell's index can be a fifth from the others'.", "check_against_measurements": {"summary": "Against measurements on chalcogenide films and glasses, this method's mean error, and its root-mean-square error in a change, were: density 3% low and 4% (32 cases, and 1 with no value); Young's modulus 14% low and 20% (32 cases); index 7% high and 11% (18 cases); dielectric constant κ 4% high and 24% (8 cases, and 2 with no value); Tauc gap 22% low and 29% (27 cases). Over amorphous materials of all sorts, they were 1% high and 2% for 50 bond lengths, and 1% high and 13% for 53 coordination numbers. Between like materials the Tauc gap did no better than predicting no change. There were too few cases to judge dielectric constant κ. No formation energy or thermal conductivity was compared.", "properties": {"density": {"bar": "met", "least_change_taken_as_resolved": "10%"}, "Young's modulus": {"bar": "missed, with an error in a change of 20%, against a bar of 13% and 44% for predicting no change", "least_change_taken_as_resolved": "22%"}, "refractive index": {"bar": "missed, with an error in a change of 11%, against a bar of 3.5% and 22% for predicting no change", "least_change_taken_as_resolved": "13%"}, "mean bond length": {"bar": "missed, with an error in a change of 2.7% among films, against a bar of 2% and 22% for predicting no change", "least_change_taken_as_resolved": "4%"}, "mean coordination number": {"bar": "missed, with an error in a change of 13% (15% among films), against a bar of 10% and 69% for predicting no change", "least_change_taken_as_resolved": "17%"}}, "failed": {"Tauc gap, between like materials": "an error in a change of 29%, against a bar of 9% and 24% for predicting no change"}}, "atoms_in_the_cell": {"Ge": 49, "Se": 14, "Si": 8, "Te": 29}, "density_g_per_cm3": 4.909, "youngs_modulus_gpa": 34.331, "mean_coordination": 3.16, "mean_bond_length_angstrom": 2.546, "formation_energy_ev_per_atom": 0.029, "static_dielectric_constant": 19.41, "refractive_index": 4.149, "tauc_gap_ev": 0.633, "bulk_modulus_gpa": 21.355, "shear_modulus_gpa": 13.932, "electronic_dielectric_constant": 13.517, "hse06_gap_between_levels_at_gamma_ev": 0.59, "failures": [], "structure_from_the_learned_potential": {"cubic_cell_side_angstrom": 14.348, "positions_angstrom": {"Ge": [[5.002, 3.412, 1.546], [2.083, 11.642, 8.759], [6.085, 9.029, 8.47], [8.084, 0.175, 5.297], [6.84, 10.081, 0.895], [4.261, 9.896, 5.315], [0.222, 0.047, 9.605], [9.077, 2.022, 9.265], [7.494, 2.452, 12.642], [11.157, 8.665, 3.245], [8.773, 4.469, 8.825], [11.474, 0.848, 1.894], [13.635, 9.822, 0.765], [6.695, 11.97, 2.623], [1.342, 9.768, 13.709], [10.497, 1.774, 4.016], [9.845, 9.485, 9.676], [6.917, 4.727, 7.228], [2.719, 1.892, 4.223], [4.927, 1.637, 3.223], [6.192, 7.126, 6.785], [14.21, 4.086, 10.974], [2.699, 12.82, 3.137], [3.074, 4.944, 1.864], [3.362, 14.148, 11.065], [13.55, 12.983, 11.464], [7.572, 4.959, 12.574], [13.749, 3.964, 4.725], [13.304, 2.202, 9.445], [10.523, 12.902, 1.486], [2.636, 5.622, 4.3], [0.128, 9.712, 5.205], [13.702, 0.531, 2.705], [4.055, 7.42, 5.514], [6.558, 2.073, 5.051], [5.249, 2.244, 13.718], [7.378, 4.055, 1.971], [5.083, 5.638, 12.891], [4.927, 13.688, 2.273], [6.98, 8.043, 10.539], [3.904, 10.094, 7.746], [13.081, 3.565, 7.254], [10.513, 8.593, 13.569], [2.249, 10.555, 4.121], [8.684, 6.189, 10.646], [10.974, 7.274, 10.952], [8.837, 12.984, 3.4], [0.63, 2.507, 3.125], [11.627, 4.554, 0.267]], "Se": [[0.311, 6.183, 4.556], [8.064, 1.712, 1.823], [5.939, 8.294, 2.42], [9.007, 13.403, 13.92], [2.909, 3.724, 5.788], [2.173, 14.089, 5.136], [7.199, 1.309, 10.585], [3.071, 11.643, 11.159], [11.361, 11.425, 9.645], [2.447, 14.199, 8.594], [11.235, 1.998, 14.09], [11.994, 8.539, 7.29], [9.906, 11.406, 4.98], [2.034, 8.593, 2.676]], "Si": [[3.939, 8.536, 1.413], [0.822, 11.101, 11.708], [11.921, 6.722, 8.728], [8.099, 10.25, 5.717], [6.169, 11.182, 4.787], [9.001, 1.295, 14.122], [12.944, 10.229, 8.549], [3.506, 6.606, 0.194]], "Te": [[10.737, 5.045, 7.134], [1.448, 7.164, 13.16], [0.998, 0.643, 12.151], [13.985, 11.786, 6.882], [0.887, 13.305, 1.317], [4.569, 7.498, 11.189], [4.715, 14.061, 13.997], [9.668, 0.302, 7.391], [12.086, 10.826, 13.284], [14.25, 5.598, 8.634], [11.479, 4.293, 3.465], [11.678, 4.739, 11.74], [12.573, 0.295, 5.041], [11.183, 1.042, 10.492], [0.929, 3.801, 0.939], [3.745, 10.607, 0.027], [3.78, 3.543, 12.008], [12.89, 10.84, 3.098], [7.93, 10.881, 8.181], [9.47, 9.86, 1.445], [8.949, 5.632, 0.388], [5.859, 13.248, 6.209], [12.585, 7.442, 1.177], [5.693, 2.441, 7.492], [7.797, 4.38, 4.667], [2.448, 7.92, 7.524], [0.267, 9.138, 10.139], [8.352, 7.762, 5.379], [8.275, 9.928, 11.874]]}}, "structure_relaxed_by_dft": {"cubic_cell_side_angstrom": 14.269, "positions_angstrom": {"Ge": [[5.05, 3.455, 1.5], [2.011, 11.634, 8.768], [5.983, 9.097, 8.501], [7.836, 0.262, 5.328], [6.838, 10.068, 0.884], [4.257, 9.778, 5.316], [0.31, 14.264, 9.414], [9.037, 1.946, 9.222], [7.411, 2.445, 12.53], [11.145, 8.524, 3.126], [8.793, 4.42, 8.875], [11.419, 0.769, 1.871], [13.557, 9.718, 0.724], [6.588, 11.922, 2.608], [1.395, 9.716, 13.647], [10.364, 1.773, 3.962], [9.672, 9.459, 9.431], [6.869, 4.756, 7.399], [2.654, 1.867, 4.144], [4.9, 1.665, 3.182], [6.171, 7.125, 6.944], [14.083, 3.984, 10.987], [2.678, 12.694, 3.111], [3.044, 4.865, 1.828], [3.506, 14.126, 10.854], [13.675, 12.829, 11.358], [7.52, 4.939, 12.412], [13.684, 3.936, 4.631], [13.29, 2.162, 9.351], [10.136, 12.898, 1.533], [2.654, 5.519, 4.298], [0.189, 9.588, 5.252], [13.615, 0.429, 2.739], [4.095, 7.314, 5.537], [6.399, 2.232, 5.055], [5.184, 2.218, 13.626], [7.439, 4.08, 2.058], [5.043, 5.613, 12.773], [4.853, 13.654, 2.268], [6.959, 8.068, 10.511], [3.774, 10.072, 7.733], [13.063, 3.533, 7.173], [10.355, 8.674, 13.324], [2.254, 10.46, 4.124], [8.678, 6.246, 10.569], [11.016, 7.164, 10.985], [8.61, 12.993, 3.509], [0.601, 2.461, 2.992], [11.539, 4.504, 0.21]], "Se": [[0.332, 6.161, 4.501], [8.038, 1.7, 1.785], [6.041, 8.205, 2.424], [8.792, 13.313, 13.792], [2.563, 3.596, 5.818], [1.996, 14.006, 5.032], [7.237, 1.118, 10.571], [3.322, 11.594, 11.092], [11.29, 11.32, 9.587], [2.589, 14.143, 8.458], [11.195, 1.842, 13.966], [12.064, 8.436, 7.249], [9.853, 11.431, 4.977], [2.094, 8.479, 2.685]], "Si": [[4.014, 8.425, 1.445], [1.089, 11.036, 11.602], [11.948, 6.661, 8.732], [8.05, 10.303, 5.771], [6.104, 11.129, 4.778], [8.918, 1.306, 13.997], [12.92, 10.163, 8.526], [3.497, 6.535, 0.187]], "Te": [[10.731, 5.023, 7.106], [1.446, 7.11, 13.079], [1.104, 0.59, 12.004], [13.911, 11.725, 6.818], [0.802, 13.072, 1.317], [4.537, 7.593, 11.191], [4.615, 13.976, 13.918], [9.536, 0.229, 7.316], [12.086, 10.759, 13.086], [0.002, 5.499, 8.665], [11.357, 4.325, 3.438], [11.437, 4.555, 11.568], [12.427, 0.367, 5.089], [11.182, 0.926, 10.342], [0.878, 3.77, 0.815], [3.792, 10.52, 0.085], [3.806, 3.507, 11.789], [12.836, 10.687, 3.088], [7.761, 11.056, 8.198], [9.504, 10.049, 1.426], [8.885, 5.605, 0.332], [5.622, 13.197, 6.156], [12.632, 7.304, 1.196], [5.552, 2.538, 7.523], [7.487, 4.596, 4.783], [2.33, 7.894, 7.424], [0.366, 9.078, 10.101], [8.432, 7.829, 5.685], [8.308, 9.989, 11.784]]}}, "run_times": ["melt and quench on a learned NEP in LAMMPS, and an anneal on PET-MAD-S 1.6, 6 runs (100 atoms): 1,142 to 2,026 s each on 4 vCPUs (AMD EPYC).", "r²SCAN+rVV10 relaxation in VASP, 6 runs (100 atoms): 509 to 2,410 s each on 16 vCPUs (AMD EPYC, Intel Xeon).", "r²SCAN response to a field in VASP, 3 runs (100 atoms): 2,787 to 3,715 s each on 16 vCPUs (AMD EPYC).", "r²SCAN+rVV10 force constants in VASP, 3 runs (100 atoms): 365 to 532 s each on 16 vCPUs (AMD EPYC, Intel Xeon).", "r²SCAN+rVV10 elastic constants in VASP, 6 runs (100 atoms): 603 to 3,683 s each on 16 vCPUs (AMD EPYC, Intel Xeon).", "HSE06 levels in VASP, 4 runs (100 atoms): 196 to 229 s each on 16 vCPUs (AMD EPYC, Intel Xeon).", "r²SCAN optical spectrum in VASP, 4 runs (100 atoms): 391 to 748 s each on 16 vCPUs (AMD EPYC, Intel Xeon).", "r²SCAN response to a field in VASP, with no result: 4,590 s on 16 vCPUs (AMD EPYC)."]}